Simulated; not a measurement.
{"formula": "Sr2CoMoO6", "space_group": "C2/m", "property": "altermagnetism and spin splitting", "method": {"name": "r²SCAN+U (U = 2.3 eV on Co and 2.7 eV on Mo)", "program": "dft", "known_error": "Its classing of a given order agreed with a second analysis for all 137 antiferromagnets in our tests, so it is as sure as the calculated order and structure."}, "notes": ["These values belong to the calculated collinear order, which may well not be the real one, and another order would have others.", "The remaining notes are on the crystal's structure and ground state.", "In our tests on oxides, the gap in r²SCAN with a U missed measured ones by 0.5 eV on average, and was about as often too wide as too narrow.", "r²SCAN+U can choose the wrong magnetic order, or give one to a crystal that really has none.", "With a U, an order of the d orbitals can distort a crystal far more than it really does."], "structure": {"cell": {"a": 9.689, "b": 5.58, "c": 5.632, "beta": 125.52}, "sites": [["Sr", "4i", 0.2512, 0, 0.7553], ["Co", "2a", 0, 0, 0], ["Mo", "2d", 0, 0.5, 0.5], ["O", "4i", 0.2603, 0, 0.3149], ["O", "8j", 0.0289, 0.2593, 0.7677]], "relaxed_in": "r²SCAN+U (U = 2.3 eV on Co and 2.7 eV on Mo)", "starting_structure": "a calculated one from the Materials Project"}, "values": {"is_altermagnet": false, "largest_spin_moment_within_a_sphere_μB": 2.61}, "ground_state": {"method": "r²SCAN+U", "program": "dft", "energy_above_hull_meV_per_atom": 0, "magnetic_order": "antiferromagnetic"}, "notes_on_the_results": {"notes": ["In the calculated order, spins are opposed in 3/5 of the Co–Co pairs at 5.59 Å and in none at 5.63 Å. The real crystal's pattern can be another.", "It isn't an altermagnet, since a translation takes one spin's atoms to the other's, which makes the two spins' bands the same at every k-point. None of the orders that were searched is one.", "The remaining notes are on the crystal's structure and ground state.", "The crystal's relaxation began in space group I4/mmm with 10 atoms in the primitive cell, and didn't keep that symmetry."]}}